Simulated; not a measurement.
{"formula": "SrEuZn2O2S2", "space_group": "P3m1", "property": "Mössbauer parameters", "of": {"nucleus": "151Eu"}, "method": {"name": "r²SCAN", "program": "dft", "known_error": "In our tests its isomer shifts missed 26 measured ones by 1.3 mm/s on average, of a range of 14."}, "notes": ["The parameters are for atoms at rest. Velocities are for the γ ray of 21.54 keV. The coupling is eQVzz, for the ground level's tabulated quadrupole moment Q of +903 mb (Stone, IAEA, INDC(NDS)-0833, 2021).", "The isomer shift is against EuF₃, from the density at the nucleus by a straight line that is fitted to the measured shifts of 26 sites. It spreads the shifts of Eu(II) about half as widely again as they are measured. For Eu(III) it has held only in oxides and a fluoride. Beside Cl and Br, r²SCAN left that ion partly divalent, and its shift 4 mm/s too low. We haven't compared this nucleus's calculated couplings with measured ones.", "Spin–orbit coupling is left out, which can move the gradients at and beside Eu. In our tests it moved some heavy elements' by next to nothing, and Bi's in Bi₂Se₃ by over half.", "The gradients are those of the magnetic state, whose order, uneven filling of the orbitals or slight distortion can give a site a gradient or an asymmetry that the structure's symmetry forbids.", "In a metal, Eu that is really trivalent or of intermediate valence can come out too nearly divalent, with a shift that is several mm/s too low.", "The remaining notes are on the crystal's structure and ground state.", "r²SCAN can make the volume of a compound of divalent Eu 5% too small.", "Going by its formulas, the lowest mixture of competing phases holds more trivalent Eu than the crystal does. r²SCAN binds that ion too weakly, and so puts the crystal too low against that mixture, by up to about 50 meV per atom.", "r²SCAN can choose the wrong magnetic order in a metal."], "caution": "The crystal's structure or ground state is in some doubt; see the notes after the results.", "values": {"sites": {"Eu": {"isomer_shift_mm_per_s": -11.1, "quadrupole_coupling_mm_per_s": 23.99, "Vzz_1e21_V_per_m2": 19.1, "asymmetry": 0, "Vzz_axis": "along c"}}}, "structure": {"cell": {"a": 3.897, "c": 11.497}, "sites": [["Sr", "1a", 0, 0, 0], ["Eu", "1b", "1/3", "2/3", 0.5033], ["Zn", "1c", "2/3", "1/3", 0.2719], ["Zn", "1c", "2/3", "1/3", 0.7677], ["O", "1c", "2/3", "1/3", 0.4371], ["O", "1c", "2/3", "1/3", 0.9321], ["S", "1a", 0, 0, 0.6944], ["S", "1b", "1/3", "2/3", 0.1998]], "relaxed_in": "r²SCAN", "starting_structure": "a calculated one from the Open Quantum Materials Database"}, "ground_state": {"method": "r²SCAN", "program": "dft", "energy_above_hull_meV_per_atom": 11, "magnetic_order": "ferromagnetic", "kind_of_order_is_decided_in_this_method": false}, "notes_on_the_results": {"notes": ["No hyperfine field is given, since in our tests at Eu and Gd its contact part was 3 to 8 times the whole measured field.", "The remaining notes are on the crystal's structure and ground state.", "The magnetic order is undecided, since the lowest states are too close to rank with confidence.", "r²SCAN puts europium's filled 4f states too high, which often closes a gap, and then makes its magnetic order unreliable. In that functional the crystal's electrons nearly fill whole bands, so the real one may well be a semiconductor."]}, "run_times": {"this_property": ["r²SCAN single point with electric field gradients, 2 runs (8 atoms, spin-polarised): 1.8 min (1,536 k-points) and 2.0 min (3,024 k-points) on 16 vCPUs (Intel Xeon)."]}}